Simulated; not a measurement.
{"material": "MgAu on 4H-SiC(000-1)", "family": "contacts to silicon carbide", "design": {"semiconductor": "4H-SiC", "face": "(000-1)", "contact": "MgAu"}, "name": "MgAu on 4H-SiC(000-1)", "semiconductor": "4H-SiC", "semiconductor_face": "(000-1)", "contact": "MgAu", "contact_structure": "relaxed from COD 1510230", "contact_space_group": "Pm-3m", "spin": "none, so any magnetic order is left out", "terminating_element": null, "segregated_element": null, "method": "Periodic cells of alternating semiconductor and contact, each with two interfaces and its own orientation of the contact, which takes the strain. The learned potential PET-MAD chose each cell's endings and arrangement. Our DFT code then relaxed all but the semiconductor's middle in r²SCAN (PAW, 480 eV). A barrier joins r²SCAN's Fermi level to the bulk's HSE06 band edges through the electrostatic potential in that middle, with spin–orbit coupling in the valence edge. It is the named face's, and the interface energy is the mean of that face's and the opposite one's. The interface energy is against the bulk semiconductor and the strained contact, whose strain energy is the learned potential's, at the chemical potentials given, which are in the middle of any range that is left free, and against the pure element for any added atoms. That with no reservoir has each cell at the potentials that favour it least, of those that the two crystals allow. A relaxation has settled once its forces are under 0.12 eV/Å and the next step promises under 0.03 eV, or once they are under 0.35 eV/Å and two steps have gained under 0.03 eV.", "check_against_measurements": {"summary": "This method failed its comparison with measurements on such contacts. Against 8 published barriers of cleanly laid or reacted contacts on bare 6H-SiC, it was 0.39 eV off (root mean square), and 0.18 eV too high on average. Seven more, on oxygen-covered 3C-SiC, were 0.71 eV too low. Over all 15, the difference between two contacts was 0.51 eV off, which is worse than the 0.41 eV of predicting none, and had the right sign in only 12 of 23 pairs that differ by 0.2 eV or more. Most compounds, and interface energies, are unchecked. The calculated gaps are 0.11 to 0.14 eV under the measured ones in Hara's thesis (Kyoto University). So these values are this method's, and aren't known to be a real contact's.", "properties": {}}, "notes": ["on this polar face the barrier is rough, as the potential's slope in the semiconductor's middle is followed in a straight line to the face", "every interface is clean and at 0 K; the search lets the outer 3 to 4 Å of each crystal mix, which for a reactive metal can take up most or all of the contact, as that may be only 11 Å thick", "the search is short and can miss the lowest arrangement, and the barriers have no image lowering or band bending", "the k-mesh is shifted to leave out the zone's centre, so states at a band's very edge aren't sampled; a negative barrier means that the Fermi level lies in the band, and its size is rough", "VASP supplied the band edges' small steps from the k-mesh to the true extrema, and the spin–orbit shift", "the search could add or remove outer atoms, so the element that meets the contact needn't be the one that usually ends this face"], "electron_barrier_eV": 1.94, "hole_barrier_eV": 1.19, "hse06_band_gap_eV": 3.14, "interface_energy_J_per_m2": 2.08, "interface_energy_with_no_reservoir_J_per_m2": 2.41, "values_are": "means over the cells", "cells_without_a_result": 0, "barrier_standard_error_eV": 0.44, "barrier_standard_error_is": "from these cells' scatter", "chemical_potentials_against_the_elements_eV": {"Si": -0.36, "C": -0.36, "Mg": -0.61, "Au": -0.61}, "cells": [{"contact_face": "(111)", "contact_strains_percent": [-0.3, -0.3], "area_angstrom2": 73.7, "formula": "C72Au28Mg28Si77", "electron_barrier_eV": 2.38, "hole_barrier_eV": 0.76, "interface_energy_J_per_m2": 2.06, "rough_electron_barrier_at_the_opposite_face_eV": 1.35, "k_mesh": [4, 4, 1], "largest_force_eV_per_angstrom": 0.093, "relaxation_settled": true, "thickest_mixed_layer_angstrom": 0.0, "contact_atoms": 56, "contact_atoms_over_3.6_angstrom_from_the_semiconductors": 38, "structure_from_the_learned_potential": {"lattice_angstrom": [[9.227, 0.0, 0.0], [4.614, 7.991, 0.0], [-3.057, -1.867, 35.323]], "species": ["Mg", "Mg", "Mg", "Mg", "Au", "Au", "Au", "Au", "Mg", "Mg", "Mg", "Mg", "Au", "Au", "Au", "Au", "Si", "Si", "Si", "Si", "Si", "Si", "Si", "Si", "Si", "C", "C", "C", "C", "C", "C", "C", "C", "C", "Si", "Si", "Si", "Si", "Si", "Si", "Si", "Si", "Si", "C", "C", "C", "C", "C", "C", "C", "C", "C", "Si", "Si", "Si", "Si", "Si", "Si", "Si", "Si", "Si", "C", "C", "C", "C", "C", "C", "C", "C", "C", "Si", "Si", "Si", "Si", "Si", "Si", "Si", "Si", "Si", "C", "C", "C", "C", "C", "C", "C", "C", "C", "Si", "Si", "Si", "Si", "Si", "Si", "Si", "Si", "Si", "C", "C", "C", "C", "C", "C", "C", "C", "C", "Si", "Si", "Si", "Si", "Si", "Si", "Si", "Si", "Si", "C", "C", "C", "C", "C", "C", "C", "C", "C", "Si", "Si", "Si", "Si", "Si", "Si", "Si", "Si", "Si", "C", "C", "C", "C", "C", "C", "C", "C", "C", "Si", "Si", "Si", "Si", "Si", "Si", "Si", "Si", "Si", "C", "C", "C", "C", "C", "C", "C", "C", "C", "Si", "Si", "Si", "Si", "Si", "Mg", "Mg", "Mg", "Mg", "Au", "Au", "Au", "Au", "Mg", "Mg", "Mg", "Mg", "Au", "Au", "Au", "Au", "Mg", "Mg", "Mg", "Mg", "Au", "Au", "Au", "Au", "Mg", "Mg", "Mg", "Mg", "Au", "Au", "Au", "Au", "Mg", "Mg", "Mg", "Mg", "Au", "Au", "Au", "Au"], "cartesian_positions_angstrom": [[-0.026, 0.0, -15.49], [2.301, 3.999, -15.306], [9.217, 8.01, -15.294], [6.898, 3.995, -15.305], [4.606, 2.664, -14.217], [6.899, 6.667, -14.316], [11.505, 6.649, -14.271], [9.218, 2.731, -14.153], [9.186, 5.392, -13.289], [4.598, 5.323, -13.304], [6.927, 1.328, -13.312], [2.289, 1.342, -13.29], [4.61, 7.976, -12.852], [11.482, 4.036, -12.556], [4.607, 0.053, -12.544], [6.908, 4.004, -12.552], [4.614, 7.995, -10.459], [3.045, 5.276, -10.435], [10.704, 7.997, -10.428], [1.57, 2.724, -10.431], [6.183, 5.276, -10.43], [7.659, 2.723, -10.428], [7.753, 7.998, -10.427], [9.232, 5.332, -10.446], [4.618, 2.664, -10.266], [4.614, 6.195, -9.851], [7.67, 0.904, -9.849], [1.557, 0.905, -9.851], [10.769, 6.221, -9.792], [7.69, 6.22, -9.795], [9.228, 3.554, -9.793], [6.145, 3.55, -9.671], [3.088, 3.548, -9.677], [4.616, 0.901, -9.668], [4.615, 6.209, -7.916], [7.683, 0.895, -7.915], [1.546, 0.896, -7.915], [10.766, 6.218, -7.892], [7.691, 6.217, -7.893], [9.228, 3.554, -7.892], [6.152, 3.554, -7.808], [3.078, 3.553, -7.812], [4.615, 0.89, -7.806], [6.148, 7.108, -7.292], [12.309, 7.108, -7.29], [9.228, 1.773, -7.29], [10.759, 4.446, -7.253], [9.228, 7.096, -7.251], [7.698, 4.446, -7.252], [4.614, 4.453, -7.23], [3.066, 1.773, -7.23], [6.161, 1.773, -7.229], [6.159, 1.774, -5.337], [7.695, 4.445, -5.351], [9.228, 7.099, -5.35], [9.228, 1.775, -5.37], [10.761, 4.444, -5.351], [12.306, 7.107, -5.37], [3.069, 1.774, -5.338], [4.614, 4.449, -5.339], [6.149, 7.106, -5.37], [7.696, 0.886, -4.727], [9.228, 3.549, -4.727], [10.77, 6.218, -4.727], [1.533, 0.886, -4.727], [3.074, 3.555, -4.721], [4.613, 6.223, -4.728], [4.614, 0.887, -4.721], [6.154, 3.554, -4.721], [7.686, 6.22, -4.727], [7.69, 0.888, -2.832], [9.227, 3.552, -2.832], [10.765, 6.215, -2.832], [1.538, 0.888, -2.832], [3.076, 3.552, -2.832], [4.614, 6.215, -2.832], [4.614, 0.888, -2.832], [6.152, 3.552, -2.832], [7.69, 6.215, -2.832], [0.0, 0.0, -2.209], [1.538, 2.664, -2.209], [3.076, 5.327, -2.209], [3.076, 0.0, -2.209], [4.614, 2.664, -2.209], [6.152, 5.327, -2.209], [6.152, 0.0, -2.209], [7.69, 2.664, -2.209], [9.227, 5.327, -2.209], [0.0, 0.0, -0.315], [1.538, 2.664, -0.315], [3.076, 5.327, -0.315], [3.076, 0.0, -0.315], [4.614, 2.664, -0.315], [6.152, 5.327, -0.315], [6.152, 0.0, -0.315], [7.69, 2.664, -0.315], [9.227, 5.327, -0.315], [7.69, 0.888, 0.315], [9.227, 3.552, 0.315], [10.765, 6.215, 0.315], [1.538, 0.888, 0.315], [3.076, 3.552, 0.315], [4.614, 6.215, 0.315], [4.614, 0.888, 0.315], [6.152, 3.552, 0.315], [7.69, 6.215, 0.315], [7.69, 0.888, 2.203], [9.227, 3.552, 2.203], [10.765, 6.215, 2.203], [1.538, 0.888, 2.203], [3.076, 3.552, 2.203], [4.614, 6.215, 2.203], [4.614, 0.888, 2.203], [6.152, 3.552, 2.203], [7.69, 6.215, 2.203], [6.152, 1.776, 2.826], [7.69, 4.44, 2.826], [9.227, 7.103, 2.826], [9.227, 1.776, 2.826], [10.765, 4.44, 2.826], [12.303, 7.103, 2.826], [3.076, 1.776, 2.826], [4.614, 4.44, 2.826], [6.152, 7.103, 2.826], [6.151, 1.759, 4.734], [7.692, 4.44, 4.72], [9.22, 7.112, 4.733], [9.24, 1.764, 4.733], [10.765, 4.453, 4.716], [12.31, 7.112, 4.733], [3.063, 1.764, 4.733], [4.61, 4.44, 4.72], [6.152, 7.102, 4.737], [7.7, 0.894, 5.37], [9.231, 3.554, 5.324], [10.765, 6.232, 5.347], [1.537, 0.869, 5.373], [3.071, 3.554, 5.324], [4.616, 6.206, 5.368], [4.602, 0.894, 5.37], [6.151, 3.545, 5.335], [7.687, 6.206, 5.368], [6.15, 3.538, 7.208], [9.28, 3.526, 7.206], [3.021, 3.526, 7.208], [10.764, 6.292, 7.25], [7.69, 6.228, 7.281], [4.612, 6.228, 7.28], [7.713, 0.862, 7.299], [4.588, 0.863, 7.299], [1.537, 0.849, 7.337], [12.275, 5.333, 7.822], [9.254, 5.332, 7.823], [1.536, 2.631, 7.827], [6.151, 0.049, 7.873], [7.712, 2.686, 7.851], [4.589, 2.686, 7.85], [6.15, 5.293, 7.878], [4.607, 7.96, 7.92], [7.694, 7.959, 7.922], [9.546, 4.993, 9.644], [11.992, 5.004, 9.648], [7.878, 3.198, 9.674], [4.423, 3.198, 9.673], [6.152, 4.829, 9.732], [6.16, 0.775, 9.91], [1.543, 2.534, 10.026], [4.407, 7.522, 10.076], [7.916, 7.52, 10.076], [10.764, 6.409, 11.408], [8.377, 1.789, 11.555], [3.931, 1.791, 11.556], [6.16, 6.186, 11.704], [8.453, 4.687, 12.297], [3.868, 4.687, 12.296], [1.542, 0.765, 12.665], [6.155, 0.8, 12.871], [10.775, 3.424, 13.08], [13.074, 7.342, 13.167], [8.462, 7.345, 13.17], [6.162, 3.5, 13.381], [8.489, 2.111, 14.365], [10.769, 6.073, 14.256], [3.825, 2.112, 14.366], [6.155, 6.153, 14.418], [1.539, 0.826, 15.515], [3.837, 4.796, 15.228], [6.156, 0.83, 15.572], [8.472, 4.793, 15.233], [6.155, 3.499, 16.242], [8.466, 7.434, 16.136], [10.77, 3.487, 16.145], [13.069, 7.433, 16.146], [8.466, 2.1, 17.198], [10.761, 6.135, 17.087], [3.844, 2.098, 17.199], [6.154, 6.165, 17.21], [3.854, 4.779, 18.105], [1.539, 0.808, 18.27], [8.451, 4.775, 18.116], [6.159, 0.826, 18.306], [6.15, 3.506, 19.112], [8.444, 7.437, 18.974], [10.77, 3.462, 18.96], [13.094, 7.434, 19.0]]}, "structure_relaxed_in_r2scan": {"lattice_angstrom": [[9.227, 0.0, 0.0], [4.614, 7.991, 0.0], [-3.0, -1.852, 35.248]], "species": ["Mg", "Mg", "Mg", "Mg", "Au", "Au", "Au", "Au", "Mg", "Mg", "Mg", "Mg", "Au", "Au", "Au", "Au", "Si", "Si", "Si", "Si", "Si", "Si", "Si", "Si", "Si", "C", "C", "C", "C", "C", "C", "C", "C", "C", "Si", "Si", "Si", "Si", "Si", "Si", "Si", "Si", "Si", "C", "C", "C", "C", "C", "C", "C", "C", "C", "Si", "Si", "Si", "Si", "Si", "Si", "Si", "Si", "Si", "C", "C", "C", "C", "C", "C", "C", "C", "C", "Si", "Si", "Si", "Si", "Si", "Si", "Si", "Si", "Si", "C", "C", "C", "C", "C", "C", "C", "C", "C", "Si", "Si", "Si", "Si", "Si", "Si", "Si", "Si", "Si", "C", "C", "C", "C", "C", "C", "C", "C", "C", "Si", "Si", "Si", "Si", "Si", "Si", "Si", "Si", "Si", "C", "C", "C", "C", "C", "C", "C", "C", "C", "Si", "Si", "Si", "Si", "Si", "Si", "Si", "Si", "Si", "C", "C", "C", "C", "C", "C", "C", "C", "C", "Si", "Si", "Si", "Si", "Si", "Si", "Si", "Si", "Si", "C", "C", "C", "C", "C", "C", "C", "C", "C", "Si", "Si", "Si", "Si", "Si", "Mg", "Mg", "Mg", "Mg", "Au", "Au", "Au", "Au", "Mg", "Mg", "Mg", "Mg", "Au", "Au", "Au", "Au", "Mg", "Mg", "Mg", "Mg", "Au", "Au", "Au", "Au", "Mg", "Mg", "Mg", "Mg", "Au", "Au", "Au", "Au", "Mg", "Mg", "Mg", "Mg", "Au", "Au", "Au", "Au"], "cartesian_positions_angstrom": [[-0.043, 0.069, -15.5], [2.268, 4.058, -15.28], [9.185, 8.046, -15.165], [6.87, 4.041, -15.285], [4.581, 2.711, -14.315], [6.81, 6.694, -14.397], [11.586, 6.719, -14.382], [9.201, 2.868, -14.23], [9.194, 5.749, -13.15], [4.584, 5.251, -13.209], [6.972, 1.435, -13.242], [2.197, 1.429, -13.216], [4.583, 7.939, -12.828], [11.357, 4.126, -12.513], [4.591, 0.559, -12.402], [7.052, 4.123, -12.515], [4.617, 7.989, -10.446], [3.046, 5.263, -10.429], [10.714, 7.993, -10.408], [1.556, 2.706, -10.42], [6.187, 5.264, -10.419], [7.672, 2.705, -10.421], [7.744, 7.995, -10.4], [9.231, 5.309, -10.495], [4.614, 2.594, -10.246], [4.618, 6.183, -9.86], [7.68, 0.893, -9.837], [1.552, 0.894, -9.831], [10.77, 6.209, -9.806], [7.691, 6.209, -9.801], [9.227, 3.543, -9.793], [6.132, 3.52, -9.705], [3.098, 3.52, -9.706], [4.618, 0.86, -9.614], [4.616, 6.199, -7.914], [7.688, 0.886, -7.905], [1.545, 0.887, -7.902], [10.768, 6.209, -7.902], [7.692, 6.21, -7.899], [9.228, 3.543, -7.897], [6.148, 3.535, -7.825], [3.085, 3.535, -7.827], [4.617, 0.873, -7.774], [6.15, 7.097, -7.285], [12.31, 7.097, -7.286], [9.23, 1.768, -7.276], [10.764, 4.434, -7.263], [9.231, 7.076, -7.239], [7.694, 4.435, -7.261], [4.617, 4.44, -7.237], [3.067, 1.764, -7.218], [6.167, 1.763, -7.219], [6.162, 1.769, -5.334], [7.694, 4.437, -5.357], [9.229, 7.087, -5.346], [9.229, 1.769, -5.366], [10.764, 4.437, -5.358], [12.307, 7.099, -5.368], [3.068, 1.769, -5.334], [4.615, 4.442, -5.343], [6.15, 7.1, -5.368], [7.697, 0.88, -4.726], [9.228, 3.546, -4.731], [10.771, 6.211, -4.728], [1.533, 0.88, -4.726], [3.075, 3.55, -4.724], [4.615, 6.216, -4.729], [4.615, 0.88, -4.723], [6.155, 3.55, -4.724], [7.686, 6.211, -4.728], [7.69, 0.888, -2.832], [9.227, 3.552, -2.832], [10.765, 6.215, -2.832], [1.538, 0.888, -2.832], [3.076, 3.552, -2.832], [4.614, 6.215, -2.832], [4.614, 0.888, -2.832], [6.152, 3.552, -2.832], [7.69, 6.215, -2.832], [0.0, 0.0, -2.209], [1.538, 2.664, -2.209], [3.076, 5.327, -2.209], [3.076, 0.0, -2.209], [4.614, 2.664, -2.209], [6.152, 5.327, -2.209], [6.152, 0.0, -2.209], [7.69, 2.664, -2.209], [9.227, 5.327, -2.209], [0.0, 0.0, -0.315], [1.538, 2.664, -0.315], [3.076, 5.327, -0.315], [3.076, 0.0, -0.315], [4.614, 2.664, -0.315], [6.152, 5.327, -0.315], [6.152, 0.0, -0.315], [7.69, 2.664, -0.315], [9.227, 5.327, -0.315], [7.69, 0.888, 0.315], [9.227, 3.552, 0.315], [10.765, 6.215, 0.315], [1.538, 0.888, 0.315], [3.076, 3.552, 0.315], [4.614, 6.215, 0.315], [4.614, 0.888, 0.315], [6.152, 3.552, 0.315], [7.69, 6.215, 0.315], [7.69, 0.888, 2.203], [9.227, 3.552, 2.203], [10.765, 6.215, 2.203], [1.538, 0.888, 2.203], [3.076, 3.552, 2.203], [4.614, 6.215, 2.203], [4.614, 0.888, 2.203], [6.152, 3.552, 2.203], [7.69, 6.215, 2.203], [6.152, 1.776, 2.826], [7.69, 4.44, 2.826], [9.227, 7.103, 2.826], [9.227, 1.776, 2.826], [10.765, 4.44, 2.826], [12.303, 7.103, 2.826], [3.076, 1.776, 2.826], [4.614, 4.44, 2.826], [6.152, 7.103, 2.826], [6.151, 1.758, 4.732], [7.691, 4.435, 4.719], [9.218, 7.108, 4.731], [9.239, 1.759, 4.727], [10.764, 4.447, 4.712], [12.311, 7.108, 4.732], [3.062, 1.759, 4.727], [4.61, 4.435, 4.719], [6.151, 7.095, 4.734], [7.7, 0.893, 5.366], [9.229, 3.548, 5.319], [10.764, 6.225, 5.339], [1.536, 0.864, 5.368], [3.07, 3.548, 5.32], [4.615, 6.198, 5.369], [4.601, 0.893, 5.367], [6.15, 3.54, 5.34], [7.686, 6.198, 5.368], [6.148, 3.535, 7.21], [9.278, 3.517, 7.19], [3.018, 3.518, 7.191], [10.763, 6.279, 7.228], [7.688, 6.218, 7.278], [4.61, 6.218, 7.279], [7.715, 0.856, 7.286], [4.582, 0.857, 7.287], [1.535, 0.836, 7.318], [12.268, 5.317, 7.818], [9.257, 5.317, 7.816], [1.533, 2.618, 7.806], [6.148, 0.035, 7.845], [7.712, 2.68, 7.857], [4.583, 2.682, 7.858], [6.15, 5.285, 7.901], [4.604, 7.952, 7.909], [7.692, 7.952, 7.91], [9.548, 4.994, 9.641], [11.977, 4.999, 9.645], [7.908, 3.194, 9.675], [4.396, 3.197, 9.676], [6.156, 4.784, 9.753], [6.137, 0.778, 9.84], [1.534, 2.496, 9.974], [4.39, 7.475, 10.04], [7.893, 7.47, 10.042], [10.746, 6.418, 11.385], [8.362, 1.722, 11.509], [3.915, 1.727, 11.505], [6.14, 6.19, 11.71], [8.464, 4.714, 12.267], [3.834, 4.725, 12.277], [1.54, 0.814, 12.609], [6.152, 0.865, 12.793], [10.76, 3.48, 13.289], [13.083, 7.399, 13.247], [8.452, 7.398, 13.226], [6.156, 3.588, 13.488], [8.472, 2.152, 14.344], [10.779, 6.177, 14.229], [3.849, 2.165, 14.342], [6.166, 6.256, 14.448], [1.562, 0.935, 15.425], [3.854, 4.9, 15.127], [6.182, 0.899, 15.483], [8.497, 4.887, 15.105], [6.172, 3.57, 16.282], [8.47, 7.506, 16.178], [10.784, 3.586, 16.189], [13.101, 7.511, 16.2], [8.516, 2.196, 17.165], [10.785, 6.232, 17.019], [3.849, 2.203, 17.152], [6.172, 6.215, 17.246], [3.859, 4.856, 18.048], [1.561, 0.855, 18.178], [8.488, 4.849, 18.05], [6.182, 0.895, 18.226], [6.164, 3.568, 19.188], [8.45, 7.485, 19.086], [10.788, 3.469, 19.054], [13.138, 7.5, 19.138]]}}, {"contact_face": "(111)", "contact_strains_percent": [1.6, 1.6], "area_angstrom2": 57.4, "formula": "C56Au21Mg19Si62", "electron_barrier_eV": 1.51, "hole_barrier_eV": 1.63, "interface_energy_J_per_m2": 2.1, "rough_electron_barrier_at_the_opposite_face_eV": 1.51, "k_mesh": [4, 4, 1], "largest_force_eV_per_angstrom": 0.128, "relaxation_settled": true, "thickest_mixed_layer_angstrom": 0.0, "contact_atoms": 40, "contact_atoms_over_3.6_angstrom_from_the_semiconductors": 26, "structure_from_the_learned_potential": {"lattice_angstrom": [[6.152, 5.327, 0.0], [-7.689, 2.664, 0.0], [-2.564, 0.894, 34.998]], "species": ["Mg", "Mg", "Mg", "Au", "Au", "Au", "Mg", "Mg", "Mg", "Au", "Au", "Au", "Si", "Si", "Si", "Si", "Si", "Si", "Si", "C", "C", "C", "C", "C", "C", "C", "Si", "Si", "Si", "Si", "Si", "Si", "Si", "C", "C", "C", "C", "C", "C", "C", "Si", "Si", "Si", "Si", "Si", "Si", "Si", "C", "C", "C", "C", "C", "C", "C", "Si", "Si", "Si", "Si", "Si", "Si", "Si", "C", "C", "C", "C", "C", "C", "C", "Si", "Si", "Si", "Si", "Si", "Si", "Si", "C", "C", "C", "C", "C", "C", "C", "Si", "Si", "Si", "Si", "Si", "Si", "Si", "C", "C", "C", "C", "C", "C", "C", "Si", "Si", "Si", "Si", "Si", "Si", "Si", "C", "C", "C", "C", "C", "C", "C", "Si", "Si", "Si", "Si", "Si", "Si", "Si", "C", "C", "C", "C", "C", "C", "C", "Si", "Si", "Si", "Si", "Si", "Si", "Mg", "Au", "Au", "Au", "Mg", "Mg", "Mg", "Au", "Au", "Au", "Mg", "Mg", "Mg", "Au", "Au", "Au", "Mg", "Mg", "Mg", "Au", "Au", "Au", "Mg", "Mg", "Mg", "Au", "Au", "Au"], "cartesian_positions_angstrom": [[-1.42, 2.712, -15.453], [0.031, 7.13, -15.236], [3.181, 3.51, -15.235], [-4.069, 3.514, -14.157], [5.162, 5.324, -14.137], [0.612, 4.462, -14.235], [-1.988, 5.345, -13.307], [1.086, 1.783, -13.305], [2.589, 6.216, -13.098], [-1.459, 2.706, -12.836], [0.001, 7.129, -12.484], [3.124, 3.499, -12.474], [-1.535, 2.666, -10.448], [-1.471, 7.976, -10.431], [-0.014, 5.4, -10.438], [-4.666, 2.619, -10.436], [3.082, 5.274, -10.382], [-3.127, 5.358, -10.383], [1.592, 2.699, -10.392], [-3.102, 3.545, -9.84], [0.008, 3.583, -9.839], [-1.513, 0.873, -9.832], [-1.564, 6.218, -9.755], [1.552, 6.196, -9.748], [-6.137, 3.581, -9.753], [3.077, 3.556, -9.63], [0.002, 3.568, -7.906], [-3.087, 3.548, -7.906], [-1.526, 0.884, -7.902], [-1.547, 6.219, -7.866], [-6.146, 3.562, -7.865], [1.541, 6.209, -7.863], [3.076, 3.554, -7.791], [-1.546, 4.435, -7.28], [-0.002, 1.79, -7.278], [-3.066, 1.776, -7.277], [-0.001, 7.106, -7.263], [-4.607, 4.43, -7.234], [4.621, 4.453, -7.234], [1.525, 4.442, -7.233], [-0.002, 1.783, -5.364], [1.53, 4.443, -5.342], [-4.61, 4.434, -5.342], [4.62, 4.447, -5.342], [-3.07, 1.777, -5.363], [-1.54, 4.437, -5.364], [-0.0, 7.105, -5.356], [-6.156, 3.553, -4.726], [3.076, 3.553, -4.724], [-3.072, 3.549, -4.724], [-1.535, 6.212, -4.726], [-1.535, 0.894, -4.725], [-0.005, 3.553, -4.724], [1.54, 6.221, -4.726], [-6.152, 3.552, -2.832], [3.076, 3.552, -2.832], [-3.076, 3.552, -2.832], [-1.538, 6.215, -2.832], [-1.538, 0.888, -2.832], [0.0, 3.552, -2.832], [1.538, 6.215, -2.832], [-4.614, 2.664, -2.209], [-3.076, 5.327, -2.209], [-1.538, 2.664, -2.209], [0.0, 5.327, -2.209], [0.0, 0.0, -2.209], [1.538, 2.664, -2.209], [3.076, 5.327, -2.209], [-4.614, 2.664, -0.315], [-3.076, 5.327, -0.315], [-1.538, 2.664, -0.315], [0.0, 5.327, -0.315], [0.0, 0.0, -0.315], [1.538, 2.664, -0.315], [3.076, 5.327, -0.315], [-6.152, 3.552, 0.315], [3.076, 3.552, 0.315], [-3.076, 3.552, 0.315], [-1.538, 6.215, 0.315], [-1.538, 0.888, 0.315], [0.0, 3.552, 0.315], [1.538, 6.215, 0.315], [-6.152, 3.552, 2.203], [3.076, 3.552, 2.203], [-3.076, 3.552, 2.203], [-1.538, 6.215, 2.203], [-1.538, 0.888, 2.203], [0.0, 3.552, 2.203], [1.538, 6.215, 2.203], [0.0, 1.776, 2.826], [1.538, 4.44, 2.826], [-4.614, 4.44, 2.826], [4.614, 4.44, 2.826], [-3.076, 1.776, 2.826], [-1.538, 4.44, 2.826], [0.0, 7.103, 2.826], [-0.011, 1.782, 4.728], [1.531, 4.437, 4.718], [-4.606, 4.435, 4.712], [4.615, 4.448, 4.72], [-3.07, 1.777, 4.729], [-1.538, 4.435, 4.725], [0.001, 7.094, 4.714], [-6.153, 3.546, 5.321], [3.076, 3.553, 5.329], [-3.075, 3.551, 5.365], [-1.541, 6.214, 5.353], [-1.542, 0.884, 5.387], [-0.0, 3.559, 5.376], [1.543, 6.21, 5.357], [-6.151, 3.543, 7.182], [3.067, 3.544, 7.198], [-1.548, 6.218, 7.238], [1.545, 6.208, 7.247], [-3.038, 3.538, 7.273], [-0.03, 3.542, 7.293], [-1.547, 0.92, 7.31], [1.536, 2.64, 7.816], [-4.607, 2.669, 7.831], [0.008, 0.004, 7.857], [-3.088, 5.328, 7.848], [-0.005, 5.354, 7.882], [-1.534, 2.669, 7.914], [3.058, 5.299, 7.911], [1.86, 2.422, 9.657], [-4.88, 2.583, 9.694], [-7.339, 2.591, 9.714], [-3.418, 5.496, 9.707], [0.009, 5.808, 9.724], [3.071, 4.904, 9.802], [-1.362, 2.716, 10.096], [0.932, 4.123, 11.187], [-3.573, 3.712, 11.408], [4.844, 5.607, 11.406], [-1.638, 5.6, 12.118], [2.337, 6.401, 12.217], [1.162, 1.527, 12.296], [3.239, 3.573, 13.035], [-1.296, 2.808, 13.008], [0.093, 7.158, 13.666], [5.126, 5.411, 14.142], [0.701, 4.403, 14.075], [-3.919, 3.642, 14.107], [-1.858, 5.382, 15.075], [1.116, 1.736, 15.185], [2.563, 6.278, 15.202], [-1.427, 2.714, 15.896], [0.077, 7.139, 16.325], [3.204, 3.583, 15.877], [5.107, 5.422, 16.943], [0.666, 4.362, 16.921], [-3.922, 3.654, 16.841], [-1.912, 5.384, 17.92], [1.138, 1.753, 17.992], [2.603, 6.274, 18.002], [-1.397, 2.691, 18.704], [0.061, 7.083, 19.1], [3.18, 3.616, 18.673]]}, "structure_relaxed_in_r2scan": {"lattice_angstrom": [[6.152, 5.327, 0.0], [-7.689, 2.664, 0.0], [-2.564, 0.938, 35.002]], "species": ["Mg", "Mg", "Mg", "Au", "Au", "Au", "Mg", "Mg", "Mg", "Au", "Au", "Au", "Si", "Si", "Si", "Si", "Si", "Si", "Si", "C", "C", "C", "C", "C", "C", "C", "Si", "Si", "Si", "Si", "Si", "Si", "Si", "C", "C", "C", "C", "C", "C", "C", "Si", "Si", "Si", "Si", "Si", "Si", "Si", "C", "C", "C", "C", "C", "C", "C", "Si", "Si", "Si", "Si", "Si", "Si", "Si", "C", "C", "C", "C", "C", "C", "C", "Si", "Si", "Si", "Si", "Si", "Si", "Si", "C", "C", "C", "C", "C", "C", "C", "Si", "Si", "Si", "Si", "Si", "Si", "Si", "C", "C", "C", "C", "C", "C", "C", "Si", "Si", "Si", "Si", "Si", "Si", "Si", "C", "C", "C", "C", "C", "C", "C", "Si", "Si", "Si", "Si", "Si", "Si", "Si", "C", "C", "C", "C", "C", "C", "C", "Si", "Si", "Si", "Si", "Si", "Si", "Mg", "Au", "Au", "Au", "Mg", "Mg", "Mg", "Au", "Au", "Au", "Mg", "Mg", "Mg", "Au", "Au", "Au", "Mg", "Mg", "Mg", "Au", "Au", "Au", "Mg", "Mg", "Mg", "Au", "Au", "Au"], "cartesian_positions_angstrom": [[-1.426, 2.648, -15.447], [0.008, 7.087, -15.223], [3.086, 3.511, -15.156], [-4.068, 3.491, -14.303], [5.196, 5.356, -14.239], [0.498, 4.497, -14.141], [-2.084, 5.387, -13.151], [1.088, 1.77, -13.209], [2.547, 6.208, -13.07], [-1.536, 2.673, -12.811], [-0.016, 7.125, -12.43], [3.057, 3.554, -12.424], [-1.544, 2.67, -10.437], [-1.472, 7.979, -10.426], [-0.012, 5.39, -10.424], [-4.661, 2.624, -10.435], [3.083, 5.27, -10.379], [-3.125, 5.353, -10.386], [1.579, 2.696, -10.385], [-3.106, 3.544, -9.829], [0.002, 3.583, -9.835], [-1.512, 0.872, -9.834], [-1.563, 6.217, -9.749], [1.555, 6.194, -9.746], [-6.137, 3.581, -9.741], [3.075, 3.55, -9.628], [0.003, 3.566, -7.905], [-3.091, 3.548, -7.906], [-1.525, 0.88, -7.905], [-1.546, 6.216, -7.864], [-6.144, 3.564, -7.863], [1.544, 6.208, -7.864], [3.076, 3.55, -7.792], [-1.546, 4.433, -7.271], [-0.002, 1.788, -7.269], [-3.064, 1.774, -7.271], [0.001, 7.105, -7.253], [-4.608, 4.43, -7.221], [4.622, 4.45, -7.228], [1.527, 4.441, -7.226], [-0.002, 1.78, -5.362], [1.53, 4.441, -5.342], [-4.609, 4.432, -5.339], [4.619, 4.447, -5.344], [-3.07, 1.776, -5.364], [-1.54, 4.436, -5.363], [-0.0, 7.103, -5.355], [-6.155, 3.552, -4.723], [3.076, 3.553, -4.719], [-3.071, 3.548, -4.721], [-1.537, 6.212, -4.723], [-1.536, 0.892, -4.721], [-0.005, 3.55, -4.721], [1.541, 6.219, -4.723], [-6.152, 3.552, -2.832], [3.076, 3.552, -2.832], [-3.076, 3.552, -2.832], [-1.538, 6.215, -2.832], [-1.538, 0.888, -2.832], [0.0, 3.552, -2.832], [1.538, 6.215, -2.832], [-4.614, 2.664, -2.209], [-3.076, 5.327, -2.209], [-1.538, 2.664, -2.209], [0.0, 5.327, -2.209], [0.0, 0.0, -2.209], [1.538, 2.664, -2.209], [3.076, 5.327, -2.209], [-4.614, 2.664, -0.315], [-3.076, 5.327, -0.315], [-1.538, 2.664, -0.315], [0.0, 5.327, -0.315], [0.0, 0.0, -0.315], [1.538, 2.664, -0.315], [3.076, 5.327, -0.315], [-6.152, 3.552, 0.315], [3.076, 3.552, 0.315], [-3.076, 3.552, 0.315], [-1.538, 6.215, 0.315], [-1.538, 0.888, 0.315], [0.0, 3.552, 0.315], [1.538, 6.215, 0.315], [-6.152, 3.552, 2.203], [3.076, 3.552, 2.203], [-3.076, 3.552, 2.203], [-1.538, 6.215, 2.203], [-1.538, 0.888, 2.203], [0.0, 3.552, 2.203], [1.538, 6.215, 2.203], [0.0, 1.776, 2.826], [1.538, 4.44, 2.826], [-4.614, 4.44, 2.826], [4.614, 4.44, 2.826], [-3.076, 1.776, 2.826], [-1.538, 4.44, 2.826], [0.0, 7.103, 2.826], [-0.007, 1.778, 4.726], [1.528, 4.436, 4.713], [-4.604, 4.436, 4.718], [4.62, 4.445, 4.721], [-3.064, 1.787, 4.73], [-1.54, 4.436, 4.73], [-0.005, 7.104, 4.714], [-6.149, 3.553, 5.336], [3.078, 3.554, 5.321], [-3.075, 3.561, 5.388], [-1.541, 6.214, 5.365], [-1.535, 0.882, 5.378], [-0.001, 3.551, 5.361], [1.54, 6.218, 5.32], [-6.14, 3.562, 7.208], [3.07, 3.553, 7.189], [-1.542, 6.214, 7.259], [1.537, 6.216, 7.182], [-3.043, 3.545, 7.313], [-0.033, 3.531, 7.273], [-1.532, 0.921, 7.299], [1.54, 2.669, 7.831], [-4.615, 2.654, 7.841], [0.036, 0.001, 7.874], [-3.094, 5.358, 7.918], [0.01, 5.327, 7.843], [-1.533, 2.662, 7.916], [3.056, 5.324, 7.822], [1.8, 2.738, 9.698], [-4.825, 2.432, 9.7], [-7.236, 2.564, 9.712], [-3.476, 5.508, 9.794], [0.133, 5.619, 9.703], [2.738, 5.151, 9.669], [-1.481, 2.488, 10.094], [0.49, 3.954, 11.417], [-3.608, 3.604, 11.394], [4.702, 5.135, 11.168], [-1.735, 5.437, 12.22], [2.364, 6.224, 12.305], [1.092, 1.367, 12.16], [3.079, 3.436, 13.106], [-1.465, 2.505, 13.045], [0.063, 7.06, 13.626], [5.079, 5.242, 14.069], [0.578, 4.301, 14.16], [-3.952, 3.559, 14.111], [-1.952, 5.379, 15.194], [1.1, 1.653, 15.072], [2.586, 6.199, 15.128], [-1.466, 2.64, 15.948], [0.054, 7.1, 16.316], [3.094, 3.536, 16.011], [5.097, 5.336, 16.906], [0.539, 4.362, 16.947], [-3.969, 3.573, 16.842], [-1.987, 5.353, 18.026], [1.117, 1.753, 17.916], [2.588, 6.192, 17.977], [-1.427, 2.615, 18.79], [0.05, 7.105, 19.114], [3.078, 3.618, 18.989]]}}], "notes_on_the_results": {"notes": ["the search could add or remove atoms at the chemical potentials given, as if from a reservoir, and the interface energy includes what that gained; had the two crystals been their only source, with pure elements left over, the same cells would give 2.41 J/m², or less if those elements reacted in turn"]}, "run_times": ["structure search with the learned potential PET-MAD, 2 runs (158 to 205 atoms): 823 to 1,169 s each on 16 vCPUs (AMD EPYC).", "r²SCAN relaxation in our DFT code, 2 runs (158 to 205 atoms): 250 to 278 s each on 16 vCPUs (AMD EPYC).", "r²SCAN single point in our DFT code (205 atoms): 670 s on 16 vCPUs (AMD EPYC).", "r²SCAN single point in our DFT code (158 atoms): 174 s on 16 vCPUs (AMD EPYC)."]}